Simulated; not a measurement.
{"formula": "Ti2PdBi", "space_group": "P-3m1", "property": "magnetic ground state among collinear orders", "method": {"name": "r²SCAN+rVV10", "program": "dft", "known_error": "On metals with no moment on V to Ni or in an f shell in our tests, it told rightly whether a magnet has a net moment or is an antiferromagnet in 4 of 7, gave moments to 7 of 18 that have no magnetic order, and made weak magnets' moments several times too large. Its competing phases and elements may have used any of our builds. Put on one zero, their energies agreed within 0.13 meV per atom in nine of ten, but about one magnetic run in fifty ended in another state."}, "notes": ["The moments are spins alone, and a site's is that within a sphere whose radius is about 0.4 of its atom's shortest bond.", "A label such as Ti1 counts that element's sites, in the structure's order.", "The values with spin–orbit coupling rest on a further run, with no atom moved and the spins started along c. All the others leave it out.", "r²SCAN+rVV10 can give a metal moments that are too large, or that the real one lacks, and can choose the wrong order."], "caution": "Some of these results are doubtful; see the notes after them.", "structure": {"cell": {"a": 4.467, "c": 9.667}, "sites": [["Ti", "2c", 0, 0, 0.1525], ["Ti", "2d", "1/3", "2/3", 0.046], ["Pd", "2d", "1/3", "2/3", 0.7779], ["Bi", "2d", "1/3", "2/3", 0.3532]], "relaxed_in": "r²SCAN+rVV10", "starting_structure": "a calculated one from the Alexandria database"}, "values": {"magnetic_order": "antiferromagnetic", "kind_of_order_is_decided_in_this_method": false, "net_moment_μB_per_formula_unit": 0.0, "site_moments_μB": {"Ti1": [0.04, -0.04], "Ti2": [0.82, -0.82], "Pd": [0.04, -0.04]}, "with_spin_orbit": {"sizes_of_spin_moments_μB": {"Ti": {"from": 0.05, "to": 0.81}}}, "without_it_on_the_same_k_points": {"sizes_of_spin_moments_μB": {"Ti": {"from": 0.03, "to": 0.81}}}, "list_of_orders": [{"order": "the ground state's order", "energy_meV_per_magnetic_atom": -1.8}, {"order": "parallel spins", "energy_meV_per_magnetic_atom": 0}, {"order": "spins opposed in 1/6 of the Ti2–Ti2 pairs at 2.73 Å", "energy_meV_per_magnetic_atom": 22}, {"order": "spins opposed in all of the Ti2–Ti2 pairs at 2.73 Å and all of the Ti1–Ti1 pairs at 6.70 Å (0.6 μB on Ti)", "energy_meV_per_magnetic_atom": 68}]}, "ground_state": {"method": "r²SCAN+rVV10", "program": "dft", "energy_above_hull_meV_per_atom": 69}, "notes_on_the_results": {"notes": ["By their coarse meshes of k-points, the list's energies can be several meV off.", "The magnetic order is undecided, since the lowest states are too close to rank with confidence. One of them has a net moment of 1.1 μB per formula unit, and the values are for another. Spins are parallel out to 8.93 Å, and opposed in all of the Ti2–Ti2 pairs at 9.15 Å and in none at 9.34 Å.", "This is the lowest state found from ten collinear starts. The list's distances and energies, per magnetic atom, are from rougher runs with fewer k-points, on the structure relaxed from parallel spins. With the two compared states relaxed and with the full k-points, this state lies 2.7 meV per magnetic atom below parallel spins. The list leaves out further states, from +39 up. The atoms that count as magnetic here are half of the Ti."]}}